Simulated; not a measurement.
{"formula": "Ca2PdCu", "space_group": "P2_1/m", "property": "Bader charges", "method": {"name": "r²SCAN, with Bader's analysis of the density", "program": "our DFT code", "known_error": "In our tests on over 100 crystals, our DFT code's and VASP's mean charges of an element differed by 0.01 e in the median, and by about 0.3 e at most, in perchlorates, where our DFT code's match a calculation with all the electrons."}, "notes": ["A Bader charge is not an oxidation state: in a salt it's usually smaller, and in an alloy it also counts how the atoms share the space.", "Our own script averages the atoms' charges, and gives any maximum of the density on a bond between two like atoms of a non-metal or metalloid to those atoms.", "Electrons between the atoms, as in an electride, count as an atom's unless the density has a maximum there."], "structure": {"cell": {"a": 5.776, "b": 4.26, "c": 8.164, "beta": 110.72}, "sites": [["Ca", "2e", 0.2151, 0.25, 0.4311], ["Ca", "2e", 0.2205, 0.25, 0.9279], ["Pd", "2e", 0.6291, 0.25, 0.2822], ["Cu", "2e", 0.633, 0.25, 0.783]], "relaxed_in": "r²SCAN", "starting_structure": "a calculated one from the Open Quantum Materials Database"}, "values": {"mean_charges_e": {"Ca": 1.33, "Pd": -1.64, "Cu": -1.03}, "mean_basin_volumes_Å3": {"Ca": 15.5, "Pd": 34.7, "Cu": 28.4}}, "ground_state": {"method": "r²SCAN", "program": "our DFT code", "energy_above_hull_meV_per_atom": 8, "magnetic_order": "none"}, "run_times": {"this_property": ["Our DFT code, r²SCAN single point with Bader charges (8 atoms, 480 k-points): 15 s on 16 vCPUs (AMD EPYC)."]}}